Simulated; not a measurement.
{"formula": "Rb2LiVS4", "space_group": "Fddd", "property": "vacancy", "of": {"defect": "Rb vacancy", "charge": 0}, "method": {"name": "r²SCAN+rVV10 supercell, relaxed in a fixed cell", "program": "dft", "known_error": "In 25 pure metals the vacancy's energy was 0.3 eV from the measured one on average and up to 1.1 eV off, and five vacancies other than O's in compounds with a gap were 0.2 to 1.1 eV too low; no alloy or metallic compound was checked, and of magnetic compounds only two oxides, whose O vacancies were 0.3 and 0.9 eV too high."}, "notes": ["It is in a supercell of 64 atoms that repeats every 11.6 Å.", "In the compound the chemical potential of Rb is at most its element's, and wherever it is lower, the vacancy costs less by as much.", "This functional tends to spread holes that may really be localised, with a distortion and a deep level, and no starting structure was made to localise a single one.", "Only the neutral defect was calculated, though in a crystal with a gap a charged one may cost less.", "The remaining notes are on the crystal's structure and ground state.", "The gap in r²SCAN+rVV10 is typically 20 to 30% too narrow, by our tests."], "structure": {"origin_choice": 2, "cell": {"a": 5.786, "b": 13.011, "c": 23.057}, "sites": [["Rb", "16g", 0.125, 0.125, 0.4463], ["Li", "8a", 0.125, 0.125, 0.125], ["V", "8b", 0.125, 0.125, 0.625], ["S", "32h", 0.0923, 0.28, 0.9283]], "relaxed_in": "r²SCAN+rVV10", "starting_structure": "a measured one from the Crystallography Open Database"}, "values": {"formation_energy_with_its_atom_put_in_its_element_eV": 4.33, "the_same_with_no_atom_moved_eV": 4.45, "element_as": "bcc Rb (space group Im-3m)", "change_of_net_moment_muB": null}, "ground_state": {"method": "r²SCAN+rVV10", "program": "dft", "energy_above_hull_meV_per_atom": 0, "magnetic_order": "none"}, "notes_on_the_results": {"notes": ["Relaxing moves the nearest atoms: 8 S by 0.06 Å outwards on average; 2 Li by 0.08 Å inwards; 2 V by 0.06 Å outwards.", "It has no moment in this cell, where both spins share an odd number of electrons equally, though a lone vacancy would have at least one unpaired. The crystal's gap in r²SCAN+rVV10 is 1.80 eV, and the vacancy leaves 1.0 holes in the valence band or near it. Electrons or holes crowd the band of so small a cell, and an estimate of that, 0.03 eV, has been taken off the energy.", "A learned potential (PET-OMat) gave DFT its first guess, and found no other low minimum by pushing the atoms around this vacancy."]}, "run_times": {"this_property": ["The learned potential PET-OMat, relaxations of a supercell with a vacancy (63 atoms, 1 defect position): 63 s on 16 vCPUs (AMD EPYC).", "r²SCAN+rVV10 relaxation in a fixed cell, 2 runs (6 k-points): 30 s (63 atoms, 4 steps) and 31 s (64 atoms, 5 steps) on 16 vCPUs (AMD EPYC).", "r²SCAN+rVV10 single point, 5 runs: from 9 s (16 atoms, 32 k-points) to 56 s (63 atoms, 6 k-points, spin-polarised) on 16 vCPUs (AMD EPYC), summing to 2.3 min.", "r²SCAN+rVV10 single point (16 atoms, 24 k-points): 16 s on 4 vCPUs (AMD EPYC).", "Together these used 71 vCPU-minutes.", "Its runs, timed or not, include those on the perfect crystal, but not any shared ones behind its element's energy."]}}